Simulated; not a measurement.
{"formula": "CoAu8", "space_group": "I4/mmm", "property": "Mössbauer parameters", "of": {"nucleus": "197Au"}, "method": {"name": "r²SCAN", "program": "dft", "known_error": "In our tests on ten salts, and no alloy, its splittings missed the measured ones by 0.4 mm/s on average, and by as much where they were small."}, "notes": ["The hyperfine field rests on the calculated magnetic order, leaves out its orbital and dipolar parts, which can be as large, and isn't given as a value. It has hardly been tested at this nucleus, and may be several times off.", "Spin–orbit coupling is left out, which can move the gradients at and beside Au. In our tests it moved some heavy elements' by next to nothing, and Bi's in Bi₂Se₃ by over half.", "The remaining notes are on the crystal's structure and ground state.", "r²SCAN puts the magnetic metals Cr, Fe and Co too low in energy beside many of their compounds, so one that has been made can seem unstable, most of all where that element is among its competing phases.", "A non-collinear magnetic order, of which none was calculated, may be lower.", "r²SCAN can give a metal moments that are too large, or that the real one lacks, and can choose the wrong order."], "caution": "Some of these results are doubtful; see the notes after them.", "structure": {"cell": {"a": 8.707, "c": 4.042}, "sites": [["Co", "2a", 0, 0, 0], ["Au", "8h", 0.3381, 0.3381, 0], ["Au", "8i", 0.3293, 0, 0]], "relaxed_in": "r²SCAN", "starting_structure": "a calculated one from the Alexandria database"}, "values": {"sites": {"Au1": {"isomer_shift_mm_per_s": null, "quadrupole_splitting_mm_per_s": null, "contact_hyperfine_field_T": null}, "Au2": {"isomer_shift_mm_per_s": null, "quadrupole_splitting_mm_per_s": null, "contact_hyperfine_field_T": null}}}, "ground_state": {"method": "r²SCAN", "program": "dft", "energy_above_hull_meV_per_atom": 52, "magnetic_order": "antiferromagnetic"}, "notes_on_the_results": {"notes": ["The parameters are for atoms at rest. They are calculated with harder PAW data than usual. Velocities are for the γ ray of 77.3 keV. A site's number counts its element's sites in the structure's order.", "At Au1 the isomer shift comes out as −0.08 mm/s.", "At Au1 the quadrupole splitting comes out as 0.57 mm/s in size. That isn't given as a value, since a coarser mesh of k-points changes it by 0.25 mm/s.", "At Au1 the calculation gives a contact hyperfine field of size 1.9 to 36.4 T.", "At Au2 the isomer shift comes out as −0.37 to −0.34 mm/s.", "At Au2 the quadrupole splitting comes out as 0.42 mm/s in size. That isn't given as a value, since a coarser mesh of k-points changes it by 0.17 mm/s.", "At Au2 the calculation gives a contact hyperfine field of size 14.3 to 20.2 T.", "The isomer shift is against a source in Pt, from the density at the nucleus by a straight line that is fitted to the measured shifts of 12 sites. It misses those by nearly a fifth of their range, so the shift isn't given as a value."]}, "run_times": {"this_property": ["r²SCAN single point with electric field gradients, 2 runs (36 atoms, spin-polarised, 800 eV cutoff): 27 min (180 k-points) and 39 min (96 k-points) on 32 vCPUs (Intel Xeon).", "r²SCAN single point with electric field gradients, with its SCF unconverged (36 atoms, 96 k-points, spin-polarised, 800 eV cutoff): 38 min on 16 vCPUs (Intel Xeon).", "Together these used 46 vCPU-hours."]}}